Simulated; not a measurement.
{"formula": "Ba3CaSi2", "space_group": "Ibam", "property": "point defect", "of": {"defect": "Ca vacancy"}, "method": {"name": "HSE06 supercell at one k-point, with the atoms held where r²SCAN left them after a search in PBEsol, and corrected for its size", "program": "VASP 6.6.1, with our DFT code for the band gap and the permittivities, our DFT code for the step to the valence-band top, and pydefect 0.10.1 for the correction", "known_error": "This sort of defect wasn't checked systematically, but donors' levels deeper than 0.1 eV were 0.3 eV from measured ones on average, and anion vacancies' 0.5 eV. Any check of this hybrid's levels against measurement, here or in the notes, used r²SCAN's step from the supercell's highest filled level to the valence-band top. None was repeated with the hybrid's own step, which is used here. That step is calculated in our DFT code, and is taken to be the same in VASP."}, "notes": ["Charges from +4 to −2 were calculated, in a supercell of 48 atoms whose images lie 10.6 Å apart. There, at one mean-value k-point, away from Γ, VASP relaxed 22 defect structures with PBEsol, and then, with r²SCAN, the best at each charge that the defect held. A relaxation stops, often at its first step in the second functional, once it is predicted to gain under 4 meV more in the first or 8 meV in the second, and that gain is counted. One that runs out of steps may have up to 50 meV left. The size correction (after Kumagai and Oba) uses a static permittivity of 21 to 63 by axis, from our DFT code's perturbation theory with r²SCAN. That functional gives this crystal a direct gap of only 0.15 eV, so the permittivity is a rough one, from a coarse k-mesh that avoids the points of high symmetry."], "caution": "Some of these results are doubtful; see the notes after them.", "structure": {"cell": {"a": 7.693, "b": 16.066, "c": 7.276}, "sites": [["Ba", "4a", 0, 0, 0.25], ["Ba", "8j", 0.204, 0.313, 0], ["Ca", "4b", 0.5, 0, 0.25], ["Si", "8j", 0.2225, 0.6131, 0]], "relaxed_in": "r²SCAN", "starting_structure": "a calculated one from the Alexandria database"}, "values": {"host_band_gap_eV": 0.34, "stable_charges": [3, 2, -2], "further_charges_may_be_stable": true, "transition_levels": [{"charges": "+3/+2", "above_valence_band_eV": 0.0, "below_conduction_band_eV": 0.34}, {"charges": "+2/-2", "above_valence_band_eV": 0.1, "below_conduction_band_eV": 0.24}]}, "ground_state": {"method": "r²SCAN", "program": "our DFT code", "energy_above_hull_meV_per_atom": 44, "magnetic_order": "none"}, "notes_on_the_results": {"notes": ["VASP then ran HSE06 on seven of the defect's structures and on the perfect cell, with the atoms held. Those are the states that were stable in r²SCAN or might become so, and the hybrid hasn't tested any other charge. The valence-band top is the perfect cell's highest level, moved by HSE06's own step from its k-point to the true top, and the gap of 0.3 eV is HSE06's by our DFT code. The step from the perfect cell's highest filled level to the valence-band top is 0.46 eV, by two HSE06 runs in our DFT code on r²SCAN's structures: the perfect supercell at its one k-point, and the crystal's own cell on a k-mesh. Having only one k-point shifts that level, usually downwards through the exact exchange, and counting the step from it cancels that error.", "A hybrid can put a charge's structures and spins in another order than r²SCAN does, and tends to favour bonds between anions. So any other one that r²SCAN had relaxed was to be repeated too, if by r²SCAN's differences of energy it would come within 0.2 eV of being stable in HSE06, or within 0.8 eV where it has more such bonds than r²SCAN's choice. That added two runs, at a charge of +2 and 0, but none of them changes the stable states.", "As the Fermi level rises through the gap, the defect's charge goes from +3 to +2, then −2. (+3/+2) lies 0.00 eV above the valence-band top and 0.34 eV below the conduction-band bottom. (+2/−2) lies 0.10 eV above the valence-band top and 0.24 eV below the conduction-band bottom. It takes more than one electron at once (negative U), and there the charge +1 lies 0.19 eV higher, 0 lies 0.17 eV higher by a hydrogen-like estimate and −1 lies 0.08 eV higher by a hydrogen-like estimate.", "Counting from the valence-band top, the study from r²SCAN's energies, in the same gap, has (+3/−2) at 0.09 eV.", "At a charge of −2, its 4 nearest Si (at first 3.09 Å away) move about 0.2 Å outwards, and its 2 nearest Ca (at first 3.64 Å away) move about 0.1 Å inwards. At a charge of +2, one Si atom nearby moves 3.3 Å, into the empty site, and then has 3 Si at 2.53 to 2.58 Å. At a charge of +3, with one unpaired electron and 62% of the atoms' spin on four Ba and one Si, one Si atom nearby moves 3.3 Å, into the empty site, and then has 3 Si at 2.53 to 2.56 Å.", "At a charge of 0 or above, the vacancy's holes can bond the anions around it in many ways. So further starting structures brought those anions together, or moved one towards the empty site. The most promising new structures, if any, were also relaxed in r²SCAN, and count where it finds them clearly lower. A still lower one isn't ruled out. That near the valence-band top, and at so high a charge, (+3/+2) and (+2/−2) may not lie in the gap at all, given the error of the correction for the cell's size. That near the conduction-band bottom, and at so high a charge, (+2/−2) may not lie in the gap at all, given the error of the correction for the cell's size.", "At a charge of +2 and +3 it has in effect become Si on Ca's site beside a vacancy of Si. No barrier to that change was calculated, so a plain vacancy may persist, with other levels. Only the nearest neighbours are listed, so longer bonds may be left out.", "The remaining notes are on the crystal's structure and ground state.", "In r²SCAN, a gap as narrow as this crystal's is often half the real one, or less."]}, "run_times": {"this_property": ["Our DFT code, r²SCAN single point, 2 runs (12 atoms): 5 s (24 k-points) and 9 s (96 k-points) on 4 vCPUs (AMD EPYC).", "Our DFT code, HSE06 single point with band energies, 3 runs (12 atoms, 32 k-points): from 2.4 min to 3.3 min (both of those: bands at 4 k-points) on 16 vCPUs, summing to 8.3 min.", "Our DFT code, r²SCAN single point with band energies (12 atoms, 48 k-points, bands at 4 k-points): 17 s on 4 vCPUs (Intel Xeon).", "Our DFT code, r²SCAN DFPT permittivity and Born charges with their ground state (12 atoms, 16 k-points): 2.3 min on 16 vCPUs (AMD EPYC).", "Our DFT code, r²SCAN DFPT Γ-point phonons with their ground state (12 atoms, 16 k-points): 9.3 min on 16 vCPUs (Intel Xeon).", "pydefect, finite-size charge corrections, 39 runs: 2 to 6 s each on 4 vCPUs (AMD EPYC), summing to 1.9 min.", "Our DFT code, HSE06 single point of the perfect supercell for the step to the valence-band top (48 atoms, 1 k-point): 10 s on 16 vCPUs (Intel Xeon).", "Our DFT code, HSE06 single point with band edges for the step to the valence-band top (12 atoms, 48 k-points): 13 s on 16 vCPUs (Intel Xeon).", "Its runs, timed or not, include those on the perfect crystal, and the semilocal search for the defect's structures."]}}